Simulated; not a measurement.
{"title": "HF splitting its H–F bond, from starts over Al and NH, on bare AlN(10-10) (after 1 HF)", "sort": "an anion's further protonation", "process": "chemical etching, by neutral molecules or atoms in a vacuum, with no ions, light or solvent", "equation": "*NH + HF(g) → F (on 1 Al) + *NH–H", "notation": "A star marks an atom that is bound to the rest of the solid, a dot a dangling bond, and (g) one molecule or atom in the gas. A cation is written with every halogen that touches it, shared ones included, and without its other anions, so that isn't its valence.", "surface": "bare AlN(10-10). The surface had already been through *Al + *N + HF(g) → *Al–F + *N–H. Each earlier step gave the lowest such product that a search found, whatever its barrier.", "molecules": ["HF, hydrogen fluoride"], "series": [{"series": "A molecule parts over two of the surface's atoms (the etchant: HF; the proton's relay: none; the earlier steps: 1 × HF on one anion; the atoms to which its halves are drawn: a cation and NH)", "what_changes": "the surface and its site", "here": "bare AlN(10-10); Al and NH"}, {"series": "A molecule parts over two of the surface's atoms (the etchant: HX; the proton's relay: none; the surface: bare AlN(10-10); the earlier steps: 1 × HX on one N; the atoms to which its halves are drawn: Al and NH)", "what_changes": "the halogen X", "here": "F"}], "method": {"slab": "The slab was cut from the bulk crystal, with 4 bilayers and a bare, relaxed back. The lowest 2 are held. For this record DFT relaxed all but the 48 held atoms of the slab's 98 (Al₄₈N₄₈HF), in a periodic cell of 10.56 by 9.95 Å at 118° (0.93 nm²) that is 25 Å high.", "dft": "Plane-wave PAW DFT, with a cutoff of 570 eV (around which the plane waves fade out), the Γ point alone, Gaussian smearing of 0.01 eV and a dipole correction. Each gas is one molecule in a box, at the same cutoff. Structures were converged on r²SCAN+rVV10's own forces, to 0.03 eV/Å unless a doubt says otherwise, by our optimiser, in which a learned potential only chooses the next point. Each energy is then a single point with a search for lower electronic states, magnetic ones included. The values in HSE06-D3(BJ), rev-vdW-DF2, RPBE and ωB97M-V are such single points on r²SCAN+rVV10's structures, and not those methods' own minima or saddles. RPBE has no dispersion term, so can put a state that dispersion binds, as it does a large adsorbed molecule, far too high.", "search": "Paths were searched with the potential PET-MAD (PET-MAD-S 1.6, learned from r²SCAN without spin), with D3(BJ) added. From 6 choices of reacting atoms it relaxed 97 poses with the bonds half made, tried to climb from 17 of them to saddles, and drove the bonds from 26 other starts, and found 2 paths, repeats included. The choices were of these sorts: over two bonded atoms; over two atoms that aren't bonded. 3 of the lowest paths were then tried in DFT. The record gives one that runs downhill from the gas if there is one, and otherwise the lowest, preferring those without side reactions. A lower path, or another reaction altogether, may exist. Any barrier between the gas and the path's start wasn't searched for in DFT. Beside those counts, a second search from 40 new starts, with another learned potential, offered DFT two further paths. The path that is given came from it.", "zero_point_terms": "They are harmonic, from the vibrations of 11 atoms at and around the reacting bonds, with all the others held.", "warnings": "The optimiser's points go through the program's interface for dynamics, which can warn of a trajectory's energy whenever the search jumps to an unrelated structure. A real change of electronic state at a given structure shows against its single point, and is then listed as a doubt."}, "known_errors": ["This sort of step hasn't been checked against measurements. Where 17 saddles from the same search were set against experiments, mostly for small molecules on silicon and metals, r²SCAN+rVV10's energy from the gas was off by 0.38 eV on average (70% of their mean size), and too low in 16.", "In a random 44 steps with a whole barrier, a harder search from another seed moved that by a mean 0.04 eV (3%), and lowered no highest saddle by over 0.05 eV, but in two it found only a barrier 0.3 or 0.5 eV (5 or 48%) higher. Of eight with a partial or stray path, it lowered one by 1.05 eV (75% of those barriers' mean). Of 11 with no barrier, it gave a saddle in one. ", "Energies are electronic ones, extrapolated to no smearing, with no zero-point, thermal or entropy terms and no spin–orbit coupling. They hold for this slab and coverage, and the slab's size wasn't varied for this case.", "A surface that earlier steps prepared may not be in its lowest form. "], "reacting_bonds": {"mechanism_searched": "The molecule's F is drawn towards Al, but may end elsewhere. Its H goes to NH.", "site_and_mechanism": "over two atoms that aren't bonded", "bonds_to_form": ["N91–H100"], "bonds_to_break": ["F99–H100"], "pairs_that_the_search_drew_together": ["Al86–F99"]}, "outcome": "No saddle was found, and the barrier is unknown. The path ran downhill, but from a shallow minimum 0.89 eV above the adsorbed complex, and the way there wasn't calculated. So from that complex this path needs at least that much.", "values": [{"quantity": "barrier", "definition": "No saddle was found, in r²SCAN+rVV10. The other methods didn't test that.", "eV": null}, {"quantity": "adsorption energy", "definition": "The energy of the adsorbed complex less that of the reactants apart. It's negative where the gas binds, before it reacts. Only places near the reacting sites were searched.", "eV": {"HSE06-D3(BJ)": -1.38, "rev-vdW-DF2": -1.33, "RPBE": -0.93, "ωB97M-V": -1.4}, "zero_point_term_to_add_eV": {"r²SCAN+rVV10": 0.05}}, {"quantity": "reaction energy", "definition": "The energy of the path's end less that of the reactants apart. It's negative where the step releases energy. The product is the minimum in which this path ends, and may not be the lowest.", "eV": {"r²SCAN+rVV10": -2.66, "HSE06-D3(BJ)": -2.57, "rev-vdW-DF2": -2.43, "RPBE": -2.14, "ωB97M-V": -2.55}, "agreement": "The slab's 4 methods with dispersion agree on the sign, and span 0.23 eV, or 9% of r²SCAN+rVV10's value. RPBE, without dispersion, has the same sign as r²SCAN+rVV10.", "zero_point_term_to_add_eV": {"r²SCAN+rVV10": 0.14}}], "notes": ["A separate search over sites and conformers found no product of this equation alone that lies more than 0.05 eV below this path's.", "DFT's first path began at -0.62 eV from the reactants apart in r²SCAN+rVV10, had no saddle, and left the barrier unknown. It then tried the proposed paths that have saddles. That gave no path, so this record gives the first."], "states": {"about": "All of these are r²SCAN+rVV10's, unless a key names another method. An atom's number is its place in the cell, and a bonded neighbour is any atom within about 1.3 times the sum of the covalent radii, which at a saddle can be a mere contact. Energies count from the surface before the step, with any arriving gas far away. Stiff vibrations are the harmonic ones above 1300 cm⁻¹, of the atoms around the reacting bonds alone. A slab's gap and edges are those of the whole thin slab at its k-points, surface states and underside included, so they aren't the material's own. Where a molecule has no bound empty level, its LUMO is a state of its box. The dipole is the whole cell's, and is positive where its positive end is on top.", "in_order": [{"state": "the surface before the step", "is": "a minimum", "stiff_vibrations_per_cm": [3436], "bonded_neighbours_Å": {"Al86": "N92 1.74, N80 1.84, N82 1.84", "N91": "H98 1.02, Al76 1.88, Al74 1.88, Al85 1.91"}, "bader_charges_e": {"Al86": 2.43, "N91": -2.05}, "gap_eV": {"r²SCAN+rVV10": 3.09, "HSE06-D3(BJ)": 3.84}, "band_edges_from_the_vacuum_eV": {"r²SCAN+rVV10": {"highest_filled": -6.17, "lowest_empty": -3.08}, "HSE06-D3(BJ)": {"highest_filled": -6.69, "lowest_empty": -2.85}}, "dipole_e_Å": -0.23}, {"state": "the arriving gas", "is": "a molecule of HF", "lengths_Å": {"F99–H100": 0.92}, "stiff_vibrations_per_cm": [4095], "bonded_neighbours_Å": {"F99": "H100 0.92", "H100": "F99 0.92"}, "bader_charges_e": {"F99": -0.72, "H100": 0.72}, "homo_lumo_gap_eV": {"r²SCAN+rVV10": 9.73, "HSE06-D3(BJ)": 10.74}}, {"state": "the adsorbed complex", "is": "a minimum off the path, the lowest that was found with the gas whole, which may lie at another site", "lengths_Å": {"F99–H100": 1.06, "F99–Al87": 1.85, "H100–F97": 1.26}, "stiff_vibrations_per_cm": [1849, 3444], "bonded_neighbours_Å": {"Al87": "N93 1.79, N81 1.87, N83 1.88, F99 1.85", "F97": "H100 1.26, Al85 1.77", "F99": "H100 1.06, Al87 1.85", "H100": "F99 1.06, F97 1.26"}, "bader_charges_e": {"Al87": 2.52, "F97": -0.85, "F99": -0.83, "H100": 0.74, "sum over the atoms from the gas": -0.09}, "gap_eV": {"r²SCAN+rVV10": 3.03, "HSE06-D3(BJ)": 3.78}, "dipole_e_Å": 0.0, "other_bonds_since_the_reactants": "Al87–F99 and F97–H100 formed"}, {"state": "the path's start", "is": "a minimum", "energy_eV": -0.62, "lengths_Å": {"N91–H100": 2.73, "F99–H100": 0.94, "Al86–F99": 2.03}}, {"state": "the path's end", "is": "a minimum", "energy_eV": -2.66, "lengths_Å": {"N91–H100": 1.03, "F99–H100": 1.89, "Al86–F99": 1.68}, "stiff_vibrations_per_cm": [1644, 3310, 3422], "bonded_neighbours_Å": {"Al86": "F99 1.68, N92 1.86, N82 1.93, N80 1.93", "N91": "H98 1.02, H100 1.03, Al74 1.90, Al76 1.90", "F99": "Al86 1.68", "H100": "N91 1.03"}, "bader_charges_e": {"Al86": 2.54, "N91": -1.72, "F99": -0.89, "H100": 0.43, "sum over the atoms from the gas": -0.46}, "gap_eV": {"r²SCAN+rVV10": 3.25, "HSE06-D3(BJ)": 4.0}, "dipole_e_Å": -0.42, "other_bonds_since_the_reactants": "Al85–N92 formed, and Al85–N91 parted"}]}, "structures": {"about": "Positions in Å of the reacting groups and the atoms that hold them, with the vacuum along +z. The minima and saddles are r²SCAN+rVV10's. The slab is periodic in its plane, so two bonded atoms may be printed a cell apart.", "the path's start": "Al74 -0.03 -0.03 14.03; Al76 2.78 1.48 14.03; N80 -0.88 1.66 14.02; N82 1.84 3.11 14.03; Al85 -2.12 7.26 14.92; Al86 0.12 3.05 14.74; N91 1.67 0.18 14.84; N92 -0.70 4.60 14.81; H98 1.65 0.37 15.84; F99 0.28 2.30 16.61; H100 0.04 1.39 16.67"}, "run_times": ["search for the lowest product with the learned potential PET-MAD and D3(BJ), 3 runs (98 to 100 atoms): 291 to 390 s each on 16 vCPUs (AMD EPYC).", "r²SCAN+rVV10 relaxation, with the learned potential PET-MAD choosing the steps, 8 runs (96 to 100 atoms): 22 to 66 s each on 16 vCPUs (AMD EPYC).", "r²SCAN+rVV10 single point, with a search for lower electronic states, 10 runs (96 to 100 atoms): 27 to 46 s each on 16 vCPUs (AMD EPYC).", "r²SCAN+rVV10 relaxation of a molecule in the DFT code, with the learned potential PET-MAD choosing the steps (2 atoms): 11 s on 8 vCPUs (AMD EPYC).", "r²SCAN+rVV10 single point of a molecule in the DFT code, with a search for lower electronic states (2 atoms): 17 s on 8 vCPUs (AMD EPYC).", "relaxations with the learned potential PET-MAD and D3(BJ) (98 atoms): 183 s on 8 vCPUs (AMD EPYC).", "search for the step's paths with the learned potential PET-MAD and D3(BJ) (100 atoms): 2,477 s on 16 vCPUs (Intel Xeon).", "starts for a second search with the learned potential PET-MAD and D3(BJ) (100 atoms): 222 s on 8 vCPUs (AMD EPYC).", "searches for saddles and their ends with a learned potential, and not DFT (100 atoms): 63 s on one shared H100.", "single points on a second search's paths with the learned potential PET-MAD and D3(BJ) (100 atoms): 77 s on 4 vCPUs (AMD EPYC).", "r²SCAN+rVV10 search for saddles and their ends in the DFT code, with the learned potential PET-MAD choosing the steps, 2 runs (100 atoms): 917 to 2,815 s each on 16 vCPUs (AMD EPYC).", "rev-vdW-DF2 single point of a molecule in the DFT code, with a search for lower electronic states (2 atoms): 9 s on 8 vCPUs (AMD EPYC).", "RPBE single point of a molecule in the DFT code, with a search for lower electronic states (2 atoms): 6 s on 8 vCPUs (AMD EPYC).", "HSE06-D3(BJ) single point of a molecule in the DFT code, with a search for lower electronic states (2 atoms): 12 s on 8 vCPUs (AMD EPYC).", "ωB97M-V single point of a molecule in the DFT code, with a search for lower electronic states (2 atoms): 30 s on 8 vCPUs (AMD EPYC).", "rev-vdW-DF2 single point, with a search for lower electronic states, 3 runs (98 to 100 atoms): 23 to 49 s each on 16 vCPUs (AMD EPYC, Intel Xeon).", "RPBE single point, with a search for lower electronic states, 3 runs (98 to 100 atoms): 14 to 24 s each on 16 vCPUs (AMD EPYC).", "HSE06-D3(BJ) single point, with a search for lower electronic states, 3 runs (98 to 100 atoms): 12 to 20 s each on one H200.", "ωB97M-V single point, with a search for lower electronic states, 3 runs (98 to 100 atoms): 20 to 30 s each on one H200.", "rev-vdW-DF2 single points on 2 structures in the DFT code, with a search for lower electronic states (100 atoms): 45 s on 16 vCPUs (AMD EPYC).", "RPBE single points on 2 structures in the DFT code, with a search for lower electronic states (100 atoms): 29 s on 16 vCPUs (AMD EPYC).", "HSE06-D3(BJ) single points on 2 structures in the DFT code, with a search for lower electronic states (100 atoms): 23 s on one H100.", "ωB97M-V single points on 2 structures in the DFT code, with a search for lower electronic states (100 atoms): 38 s on one H200.", "r²SCAN+rVV10 force constants by finite differences in the DFT code, 6 runs (98 to 100 atoms): 250 to 387 s each on 16 vCPUs (AMD EPYC, Intel Xeon).", "r²SCAN+rVV10 force constants by finite differences in the DFT code (2 atoms): 25 s on 8 vCPUs (AMD EPYC)."]}